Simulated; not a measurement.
{"material": "amorphous SiO₂/largely crystalline HfO₂ with an oxide layer of 50% Mo and 50% Y", "family": "dipole layers between amorphous silica and largely crystalline hafnia", "design": {"dopant": "Y", "codopant": "Mo", "share": 50}, "added_cations_1e14_per_cm2": {"Mo": 3.63, "Y": 3.63}, "method": "Learned potentials made this structure. NEP89 quenched the two films, and PET-MAD relaxed them, and then, with every mass set to 25 u, melted the middle of the stack at 5000 K, held it at 3200 K for 4.5 ps, cooled it to 1400 K in 9 ps and then to 100 K, and relaxed it. r²SCAN at 500 eV (PAW, Γ point, dipole correction) then relaxed it for up to 12 steps, towards 0.12 eV/Å. Atoms tagged 0 stayed where the potentials put them, and those tagged 2 moved as one body. The undoped stacks' and crystalline oxides' values were calculated beforehand in the DFT code, with the same PAW files. A threshold shift is the vacuum step of a blank, which is the same stack with a layer of HfO₂, less this stack's.", "check_against_measurements": "This method missed its check: for six elements, differences between mean shifts were 0.32 V off, where 0.25 was allowed and predicting no change gives 0.44. That supports a large change's direction, and not its size. The other quantities are unchecked. No measured shift was compared for Mo. Measured with Y alone, in other stacks: −0.14 V for 0.1 nm of its oxide, and −0.22 V for 0.7 nm (Zheng et al., IEEE Transactions on Electron Devices, 2022).", "limits": "There is no silicon channel, gate metal or fixed charge, and the layer was put at the interface by hand. The potentials have no explicit long-range electrostatics. PET-MAD's energies favour large dipoles more than r²SCAN's do, so it probably exaggerates differences between layers. The slab's free faces can set its gap. The melt's height is fixed by an assumed volume for each oxide, which the added thickness mostly repeats.", "note": "This is one small glass. Its step scatters from glass to glass by 0.6 to 1.2 V, depending on the layer, so only the mean of many is a prediction. A state's shares are as the DFT code divides it among the atoms, and another division would give other shares.", "zero_of_the_shifts": "The blank only adds HfO₂ to HfO₂, which should shift nothing, yet its vacuum step lies 0.26 ± 0.05 V from that of the stack with no layer, for an unknown cause. So the zero of these shifts is unsure by about that much, and those from the blank were mostly more negative than the measured ones. This layer's mean shift is negative from the blank and positive from the stack with no layer, so the calculation doesn't show which way it moves a threshold.", "threshold_shift_of_all_cells_V": {"mean": -0.226, "standard_error": 0.074, "cells": 128, "mean_from_the_stack_with_no_layer": 0.039}, "r2SCAN": {"vacuum_step_hafnia_less_silica_eV": -0.612, "slab_gap_eV": 1.947, "highest_filled_state_shares": {"O": 0.95, "Si": 0.0, "Hf": 0.05, "Y": 0.0, "Mo": 0.0}, "lowest_empty_state_shares": {"O": 0.38, "Si": 0.0, "Hf": 0.04, "Y": 0.0, "Mo": 0.58}, "threshold_shift_V": -1.028, "largest_force_left_eV_per_angstrom": 0.096, "dopants": {"Mo": {"effective_coordination_number": 3.99, "oxygen_bond_angstrom": 1.783, "share_of_its_oxygens_on_Si": 0.06, "share_of_its_oxygens_on_Hf": 0.59}, "Y": {"effective_coordination_number": 4.66, "oxygen_bond_angstrom": 2.236, "share_of_its_oxygens_on_Si": 0.25, "share_of_its_oxygens_on_Hf": 0.5}}, "Si_O_Si_bridges": 47, "oxygens_on_one_Si": 3, "O_O_bonds": 0}, "HSE06_on_that_structure": {"vacuum_step_hafnia_less_silica_eV": -0.69, "slab_gap_eV": 2.966}, "structure_from_the_learned_potentials": {"cell_angstrom": [10.5, 10.5, 30.0], "elements": "O O Si O Si O Si O O O O Si O Si O O Si O O O O O O Si O O O O Si O O O Si Si Si O O Si O O Si O Si O O Si Si O O Si O Si Si O Si Si O O O O O O O O O O O Si O O Si Si O O Hf Hf O O O Hf Hf O O O O Hf Hf O Hf O Hf Hf O O O O O O O Hf Hf O O O O O O O O O Hf Hf O O O Hf Hf O O Hf O Hf O O O O Hf O Hf Hf O Hf Hf O O O O O Hf O Hf O O O O O O O O O O Y O O O Mo O Y O O Y Mo O Mo O Y O Mo O O", "tags": "00001100111011010101000000110000100001011011001110101111010001100100101011122122111212212221211121221111211112211212122221222111222112221212122111111111111111111111111111", "positions_angstrom": [[2.664, 7.051, 7.463], [5.564, 3.476, 7.934], [6.219, 0.589, 6.964], [2.446, 10.055, 8.874], [4.502, 4.153, 11.868], [6.401, 1.481, 10.577], [6.163, 3.412, 6.434], [1.375, 8.033, 5.43], [3.737, 0.694, 16.169], [6.677, 6.845, 10.117], [9.826, 8.31, 11.705], [8.824, 4.387, 7.252], [5.031, 5.714, 11.861], [6.372, 1.749, 12.195], [7.292, 1.156, 8.076], [0.545, 5.71, 11.466], [5.41, 6.345, 5.94], [4.063, 7.095, 9.819], [6.736, 7.254, 5.631], [0.196, 10.152, 10.057], [0.376, 8.959, 7.682], [8.032, 5.595, 7.932], [9.531, 3.603, 8.492], [0.558, 3.048, 8.514], [3.46, 4.846, 8.513], [6.916, 9.828, 6.23], [5.412, 2.989, 12.62], [7.88, 2.111, 12.733], [0.179, 8.973, 6.083], [4.008, 6.889, 5.246], [3.392, 2.081, 8.535], [5.607, 4.732, 5.617], [0.183, 4.124, 11.241], [7.649, 8.38, 6.422], [3.836, 6.4, 8.39], [9.908, 4.815, 6.111], [5.872, 1.86, 5.967], [9.51, 9.817, 11.097], [5.21, 6.528, 7.539], [1.195, 7.793, 9.921], [9.195, 2.26, 11.754], [7.77, 8.082, 8.032], [5.265, 7.053, 10.919], [9.283, 6.7, 9.789], [9.162, 8.438, 5.784], [3.307, 0.58, 7.912], [7.874, 6.799, 9.005], [8.957, 1.721, 10.213], [0.309, 2.734, 12.301], [0.934, 4.253, 6.006], [9.09, 3.916, 11.307], [4.21, 3.451, 8.798], [7.645, 0.916, 9.675], [5.999, 0.309, 12.869], [1.095, 9.214, 9.098], [4.716, 9.774, 12.674], [0.987, 2.714, 5.384], [4.486, 3.547, 10.379], [1.383, 4.032, 7.535], [1.86, 5.415, 5.373], [4.829, 0.07, 7.66], [1.044, 3.423, 10.023], [8.073, 9.917, 10.272], [2.594, 0.757, 6.457], [7.766, 3.491, 6.452], [9.754, 1.588, 19.182], [0.278, 0.039, 5.577], [2.464, 6.873, 5.843], [5.137, 8.471, 11.74], [0.528, 1.597, 7.766], [10.48, 7.11, 10.768], [1.073, 1.298, 6.236], [0.973, 0.887, 14.743], [8.718, 5.182, 16.588], [8.714, 5.296, 20.657], [2.454, 8.695, 24.333], [0.984, 8.698, 22.939], [10.145, 10.456, 21.075], [8.955, 8.706, 22.732], [2.456, 1.693, 24.332], [8.656, 8.659, 20.576], [9.986, 8.729, 19.05], [7.693, 0.122, 20.578], [1.309, 10.447, 24.754], [9.605, 0.41, 12.326], [2.456, 5.191, 24.33], [10.372, 3.445, 23.217], [2.337, 3.348, 20.752], [7.709, 5.197, 24.317], [3.754, 6.944, 24.703], [5.118, 6.946, 23.227], [3.654, 1.621, 20.587], [3.752, 10.444, 24.708], [6.431, 6.666, 17.149], [1.998, 8.64, 19.056], [4.711, 5.26, 19.071], [8.955, 1.696, 22.735], [4.902, 3.52, 21.092], [0.987, 5.194, 22.934], [5.116, 10.446, 23.23], [3.408, 5.21, 20.636], [0.381, 7.032, 17.281], [7.521, 2.771, 20.363], [10.025, 3.399, 21.057], [3.701, 8.7, 22.747], [7.536, 6.999, 21.0], [10.068, 6.989, 21.022], [2.33, 6.943, 20.853], [6.039, 3.729, 17.119], [6.231, 8.697, 22.934], [5.12, 3.445, 23.227], [0.848, 3.535, 19.387], [7.25, 5.121, 19.345], [6.233, 1.694, 22.94], [1.99, 5.177, 19.055], [10.374, 6.946, 23.216], [3.542, 8.745, 20.56], [9.006, 6.949, 24.685], [6.563, 10.444, 24.752], [7.708, 8.697, 24.319], [8.959, 5.198, 22.732], [6.047, 6.958, 19.444], [1.308, 3.446, 24.754], [9.004, 10.448, 24.695], [3.705, 1.692, 22.746], [10.015, 5.213, 19.175], [0.883, 10.336, 19.208], [4.77, 10.454, 21.16], [7.71, 1.695, 24.323], [10.37, 10.448, 23.22], [3.753, 3.441, 24.703], [1.103, 8.383, 16.104], [5.844, 3.574, 19.223], [6.233, 5.197, 22.933], [6.564, 3.449, 24.748], [1.311, 6.943, 24.748], [4.844, 6.88, 21.138], [9.003, 3.447, 24.688], [0.893, 6.922, 19.372], [3.705, 5.192, 22.746], [1.91, 1.633, 16.541], [0.987, 1.697, 22.938], [6.565, 6.948, 24.746], [3.269, 8.442, 16.59], [1.858, 1.811, 18.624], [6.06, 9.449, 16.524], [1.068, 10.336, 17.118], [4.757, 8.423, 19.093], [4.748, 1.95, 18.993], [9.618, 8.945, 15.645], [2.478, 2.988, 15.136], [8.63, 7.571, 17.181], [0.462, 3.309, 17.135], [8.889, 2.407, 15.46], [3.06, 4.087, 12.624], [9.717, 3.914, 15.94], [0.125, 4.586, 14.605], [2.345, 5.217, 14.498], [3.441, 0.204, 12.399], [2.342, 0.059, 20.564], [2.281, 1.896, 13.239], [8.757, 1.525, 20.672], [4.081, 5.501, 15.772], [4.457, 9.556, 15.952], [6.632, 5.172, 14.72], [9.45, 0.37, 14.605], [1.648, 7.251, 14.648], [5.797, 5.251, 16.193], [7.55, 8.269, 18.885], [4.53, 9.096, 14.172]]}, "structure_after_r2SCAN": {"cell_angstrom": [10.5, 10.5, 30.0], "elements": "O O Si O Si O Si O O O O Si O Si O O Si O O O O O O Si O O O O Si O O O Si Si Si O O Si O O Si O Si O O Si Si O O Si O Si Si O Si Si O O O O O O O O O O O Si O O Si Si O O Hf Hf O O O Hf Hf O O O O Hf Hf O Hf O Hf Hf O O O O O O O Hf Hf O O O O O O O O O Hf Hf O O O Hf Hf O O Hf O Hf O O O O Hf O Hf Hf O Hf Hf O O O O O Hf O Hf O O O O O O O O O O Y O O O Mo O Y O O Y Mo O Mo O Y O Mo O O", "tags": "00001100111011010101000000110000100001011011001110101111010001100100101011122122111212212221211121221111211112211212122221222111222112221212122111111111111111111111111111", "positions_angstrom": [[2.664, 7.051, 7.463], [5.564, 3.476, 7.934], [6.219, 0.589, 6.964], [2.446, 10.055, 8.874], [4.513, 4.125, 11.842], [6.387, 1.448, 10.543], [6.163, 3.412, 6.434], [1.375, 8.033, 5.43], [3.966, 0.305, 16.148], [6.711, 6.764, 10.087], [9.85, 8.298, 11.698], [8.824, 4.387, 7.252], [5.082, 5.666, 11.845], [6.37, 1.716, 12.164], [7.292, 1.156, 8.076], [0.56, 5.691, 11.441], [5.41, 6.345, 5.94], [4.082, 7.065, 9.824], [6.736, 7.254, 5.631], [0.199, 10.141, 10.054], [0.376, 8.959, 7.682], [8.032, 5.595, 7.932], [9.531, 3.603, 8.492], [0.558, 3.048, 8.514], [3.46, 4.846, 8.513], [6.916, 9.828, 6.23], [5.332, 2.9, 12.606], [7.844, 2.161, 12.652], [0.179, 8.973, 6.083], [4.008, 6.889, 5.246], [3.392, 2.081, 8.535], [5.607, 4.732, 5.617], [0.209, 4.095, 11.238], [7.649, 8.38, 6.422], [3.836, 6.4, 8.39], [9.908, 4.815, 6.111], [5.872, 1.86, 5.967], [9.508, 9.805, 11.092], [5.21, 6.528, 7.539], [1.222, 7.788, 9.912], [9.198, 2.248, 11.75], [7.77, 8.082, 8.032], [5.314, 6.993, 10.89], [9.321, 6.723, 9.758], [9.162, 8.438, 5.784], [3.307, 0.58, 7.912], [7.906, 6.795, 8.996], [8.965, 1.705, 10.202], [0.336, 2.667, 12.233], [0.934, 4.253, 6.006], [9.12, 3.907, 11.297], [4.21, 3.451, 8.798], [7.653, 0.903, 9.671], [6.034, 0.267, 12.826], [1.1, 9.207, 9.1], [4.789, 9.727, 12.53], [0.987, 2.714, 5.384], [4.534, 3.53, 10.356], [1.383, 4.032, 7.535], [1.86, 5.415, 5.373], [4.829, 0.07, 7.66], [1.074, 3.423, 10.003], [8.083, 9.897, 10.25], [2.594, 0.757, 6.457], [7.766, 3.491, 6.452], [9.824, 1.095, 18.799], [0.278, 0.039, 5.577], [2.464, 6.873, 5.843], [5.274, 8.429, 11.646], [0.528, 1.597, 7.766], [10.51, 7.097, 10.764], [1.073, 1.298, 6.236], [1.326, 0.643, 14.466], [8.787, 4.663, 16.42], [8.765, 4.848, 20.294], [2.485, 8.214, 23.941], [1.015, 8.217, 22.547], [10.211, 9.977, 20.68], [8.986, 8.225, 22.34], [2.487, 1.212, 23.94], [8.722, 8.184, 20.188], [10.073, 8.266, 18.649], [7.76, -0.404, 20.239], [1.339, 9.965, 24.361], [9.583, 0.374, 12.334], [2.486, 4.71, 23.938], [10.403, 2.963, 22.825], [2.362, 2.902, 20.472], [7.74, 4.715, 23.925], [3.784, 6.462, 24.31], [5.149, 6.464, 22.835], [3.646, 1.148, 20.18], [3.783, 9.963, 24.316], [6.592, 6.177, 16.784], [2.039, 8.17, 18.416], [4.766, 4.778, 18.651], [8.986, 1.214, 22.343], [4.94, 3.044, 20.674], [1.018, 4.712, 22.542], [5.147, 9.964, 22.837], [3.492, 4.743, 20.245], [0.495, 6.432, 16.943], [7.514, 2.159, 19.864], [9.999, 2.893, 20.682], [3.732, 8.218, 22.354], [7.585, 6.532, 20.626], [10.124, 6.536, 20.641], [2.413, 6.536, 20.41], [6.181, 3.228, 16.7], [6.261, 8.215, 22.541], [5.15, 2.963, 22.834], [0.905, 3.048, 19.101], [7.296, 4.587, 19.028], [6.264, 1.212, 22.548], [2.066, 4.68, 18.716], [10.405, 6.464, 22.823], [3.646, 8.28, 20.146], [9.036, 6.467, 24.293], [6.593, 9.962, 24.359], [7.738, 8.215, 23.926], [8.989, 4.716, 22.34], [6.133, 6.463, 19.041], [1.339, 2.964, 24.361], [9.035, 9.967, 24.303], [3.735, 1.211, 22.354], [10.1, 4.734, 18.854], [0.908, 9.903, 18.852], [4.797, 9.988, 20.752], [7.741, 1.213, 23.93], [10.401, 9.967, 22.828], [3.784, 2.96, 24.31], [1.363, 7.992, 16.14], [5.873, 3.074, 18.784], [6.264, 4.715, 22.54], [6.594, 2.968, 24.356], [1.342, 6.461, 24.356], [4.906, 6.395, 20.728], [9.034, 2.966, 24.296], [0.956, 6.426, 19.003], [3.735, 4.71, 22.354], [2.184, 1.299, 16.288], [1.017, 1.215, 22.545], [6.595, 6.466, 24.354], [3.598, 7.974, 16.326], [1.989, 1.337, 18.417], [6.382, 9.011, 16.122], [1.046, 10.074, 16.738], [4.883, 7.97, 18.693], [4.748, 1.475, 18.589], [9.873, 8.464, 15.468], [2.713, 2.729, 14.992], [8.77, 7.101, 16.799], [0.653, 2.893, 16.893], [9.114, 1.981, 15.217], [3.032, 4.064, 12.505], [9.876, 3.499, 15.735], [0.253, 4.29, 14.446], [2.445, 5.012, 14.459], [3.539, 0.131, 12.128], [2.384, -0.514, 20.171], [2.422, 1.804, 12.996], [8.797, 1.032, 20.295], [4.464, 5.111, 15.208], [4.71, 9.198, 15.79], [7.078, 4.708, 14.357], [9.862, -0.066, 14.606], [1.885, 7.051, 14.549], [6.114, 4.763, 15.755], [7.653, 7.759, 18.507], [4.506, 9.022, 13.986]]}, "run_times": ["melt and quench of 2 cells with the learned potential PET-MAD, 64 runs (170 atoms): 2,051 to 5,493 s each on 4 vCPUs (AMD EPYC, Intel Xeon).", "r²SCAN relaxation, 128 runs (170 atoms): 131 to 1,350 s each on 16 vCPUs (AMD EPYC, Intel Xeon).", "HSE06 single point, 4 runs (170 atoms): 487 to 845 s each on 16 vCPUs (AMD EPYC, Intel Xeon)."]}